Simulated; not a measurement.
{"film": "amorphous In–Ga–Zn oxide (In:Ga:Zn = 10:1:1)", "defect": "one Cl in place of an O", "series": "Cl atoms in place of O in amorphous In–Ga–Zn oxide (In:Ga:Zn = 10:1:1), from site to site", "method": "Plane-wave PAW DFT in our DFT code, at the one k-point (¼, ¼, ¼) and at the film's own fixed lattice. r²SCAN found the structures, with the middle of a smooth cutoff at 330 eV in the searches and then at 540 eV. HSE06, DD-PBE0 and HISS are single points at those structures, at 510 eV. DD-PBE0 has 1/ε∞ = 0.25 of exact exchange, by the film's calculated ε∞, and HISS is a double range-separated hybrid. An even number of electrons was relaxed without spin, and then tested for a lower magnetic state in r²SCAN, but not in the hybrids. \"HSE06, relaxed\" is no single point, but has each structure converged again in HSE06. At each charge DFT relaxed starting structures about the site. Where a first round of those gave a form of the wanted sort, with an even number of electrons, a learned potential proposed more. The lowest form of that sort was taken, which needn't be the lowest in the cell. Where hops were searched, it then settled, step by step, into any lower minimum that it reaches with its charge kept, either over less than 0.2 eV or, if that minimum is no hop away, by a way no higher than its lowest hop. The film wasn't annealed about it. At +1 it's the ion Cl⁻ at the chosen O's site, or within 2.5 Å of it. At −1, r²SCAN searched for a form that traps two further electrons on metals, of which one lies within 4.2 Å of that site or of the ion. Where there is none, or the level (+1/−1) lies over the conduction edge, it's a shallow donor as far as this search shows, and any such trap is at most metastable. Its starts had the ion at or beside its site, so that form and level are for an ion that has had no time to diffuse away. Parting into a neutral vacancy and a distant ion is often lower, and is estimated apart, where both were calculated. That adds the vacancy's formation energy to that of the added ion that is its cell's lowest in r²SCAN, with no interaction or barrier. Charge 0 wasn't searched, since all three traps of one electron that we tested gave it to the band in a larger cell. A formation energy has the Fermi level at the same method's conduction edge, counts Cl from ½Cl₂ and O from ½O₂ at rest, and has Kumagai and Oba's correction for a charge's images. A level (q/q′) is the Fermi level at which those charges' lowest forms tie. Unless they say otherwise, levels are counted from the same method's conduction edge in the perfect cell, with its atoms at rest, so a positive one is in the band. The valence edge is that cell's highest filled level, and a level under it means that the holes would rather be in the band. Two charges' forms may lie at different places, and what is calculated from both then includes the energy of that move. The edges are from a 2×2×2 mesh through Γ. Electrons that spread over more than a quarter of the atoms are the band's, and give no value. Atoms' charges and spins, lengths and harmonic wavenumbers are r²SCAN's, the last with all but the defect's own atoms held. A free energy adds the ideal gases, those atoms' modes and an O₂'s spin states, less the chosen O's three modes for each O of the film that those atoms include or replace, and no other change in the film's vibrations or edges. To see whether the glass itself had relaxed, each of r²SCAN's forms was undone and relaxed, which can miss a gain. A form one hop away wasn't, and may include one. It's the end of a hop that was recorded, and others may end lower. In, Ga and Zn count as bonded to O, F or N within 2.65, 2.35 and 2.5 Å, and to Cl within 0.35 more. Two anions are bonded within 2.1 Å, or 2.3 with Cl. A metal's count of O leaves out an added O₂. Its bond to O is broken or made if it passes that length by 0.15 Å on both sides. Coordinates are in Å from the middle of the defect's anions, or from the O that has most of a lone hole, as are a form's distances to the chosen site and to other forms. The film's change leaves out any atom that is added or taken out, with its bonds.", "film's_making": "The film is modelled by 7 cubic, periodic and stoichiometric cells of 177 atoms, with no surface and no hydrogen of their own. A learned potential cooled each from a melt, at 30 K/ps from 1,900 to 700 K, at no pressure. Most compositions were cooled more slowly, but those like this one then tend to crystallise. 1 more of this film's cells was dropped for beginning to crystallise. r²SCAN relaxed the cells to zero pressure, though a cube keeps a shear stress of about 1 GPa, and aged them: it put a vacancy (neutral, and +2) or a proton at each O, or a hydride beside each metal atom, relaxed, undid that and relaxed again, and kept any form that was over 0.04 eV lower with no O–O or metal–metal bond. A wider search can still find lower ones. A sputtered or ALD film isn't made so, and its structure may differ.", "known_errors": "At 30 sites of ten such defects in three compositions, r²SCAN's search was repeated with up to twice the starts and other random shakes. Of their 55 forms, 51 kept their energy within 0.05 eV. The other four differed by 0.3 to 0.5 eV (20 to 35% of r²SCAN's mean gap), two each way, so a search can miss a lower form. The two that fell were among the five traps beside F or Cl, so the level (+1/−1) may well be too high, there by 0.15 eV. In cells four times as large, relaxed again in r²SCAN at the lower cutoff and with no new search, 55 formation energies moved by 0.13 eV, and 39 levels by 0.12 (root mean squares; both about 9% of that gap). Those of charged added O, of two holes and of two trapped electrons moved by up to 0.5. At the same structures, 16 r²SCAN levels differed in VASP by 0.04 eV, and 47 formation energies by 0.08 (root mean squares; 3 and 6% of that gap). At 15 sites this defect's formation energy at +1 was higher there, by 0.13 eV (9%) on average, for a reason that we haven't traced. From each method's conduction edge, 27 two-electron levels of added O, and of N, F or Cl in an O's place, lay on average 0.60 eV higher in r²SCAN than in the RPA with G₀W₀'s edge, and 0.42 higher in HSE06 (20 and 14% of G₀W₀'s gap). DD-PBE0's and HISS's differed from the RPA's by 2 and 4% of it (root mean squares).", "lab_check": "No energy or level of this defect in an amorphous film was compared with a measurement, so those and their trends with composition are unchecked. In crystals, the enthalpies of making ZnCl₂, GaCl₃ and InCl₃ from their metals' oxides and Cl₂, with O₂ given off, were compared with measured ones, at 298 K and with r²SCAN's harmonic modes. HSE06's were 0.06 eV off for each Cl (a root mean square; 25% of these small enthalpies), within our bar of 0.2 eV, r²SCAN's 28%, DD-PBE0's 24% and HISS's 9%. HSE06's changes between metals were off by 12% of the measured changes, within our bar of 50%. None has dispersion, which would lower these open crystals, so errors may cancel there. HSE06's gap of amorphous InGaZnO₄ is 21% under measured ones, and DD-PBE0's and HISS's are 8 to 9% over.", "cell": {"atoms": "In60 Ga6 Zn6 O105", "side_Å": 13.31, "film's_density_g/cm³": 6.57}, "site": "cell 6, site 122 (Ga2Zn), an O that was chosen at random, apart from its cell's others", "that_O_in_the_perfect_film": {"its_metals_(and_how_many_O_each_has)": "Ga at 1.86 Å (4 O), Ga at 1.87 Å (4 O), Zn at 1.97 Å (4 O)", "Bader_charge_e": -1.31, "electron's_potential_energy_over_the_mean_at_O_eV": -0.31, "atoms_within_3.5_Å_of_it_xyz": "O 0.00 0.00 0.00; Ga 0.79 -1.08 -1.29; Ga 1.03 0.23 1.55; Zn -1.81 -0.38 0.67; O 0.46 -2.76 -0.59; O 0.64 -1.36 2.44; O 2.53 -0.38 -1.44; O 0.43 1.75 2.32; O -2.64 1.34 0.49; O 0.06 -0.82 -2.93; Ga -1.05 0.73 -2.93; O 0.46 1.83 -2.62; O 2.85 0.15 1.53; O 1.13 3.11 -0.35; O -2.54 -0.36 -2.31; In 2.40 1.86 -1.67"}, "cell's_gap_eV": {"r²SCAN": 1.04, "HSE06": 2.03, "DD-PBE0": 2.72, "HISS": 2.94, "HSE06, relaxed": 2.1}, "calculated_static_permittivity_in_the_correction": 14.6, "charges": [{"charge": "+1", "starting_structures": "25", "it_is": "a chloride ion", "its_anions": [{"atom": "Cl", "its_metals_(and_how_many_O_each_has)": "Ga at 2.27 Å (3 O), Zn at 2.45 Å (4 O)", "Bader_charge_e": -0.64}], "from_the_chosen_site_Å": 0.58, "film's_change": {"furthest_move": "O by 1.04 Å", "move_over_0.5_Å": "7 O, 1 Ga and 2 In", "bonds_broken": "6 In–O, 1 Ga–O and 1 Zn–O", "bonds_made": "5 In–O, 1 Ga–O and 1 Zn–O"}, "atoms_within_3.5_Å_xyz": "Cl 0.00 0.00 0.00; Ga 0.86 -1.73 -1.19; Zn -1.80 -0.92 1.39; Ga -1.02 0.34 -2.51; Ga 1.20 -0.20 2.66; O 0.46 1.49 -2.49; O -0.02 -1.63 2.47; O -2.69 0.74 1.04; O 0.12 -1.19 -2.74; O 1.01 2.90 -0.11; O 2.63 -0.11 1.59; O 0.41 1.43 2.70; O 0.30 -3.16 -0.20; In 2.24 1.76 -1.47; O -2.53 -0.76 -1.91; O 2.69 -1.53 -1.31; O -2.13 1.87 -1.86; In -0.96 3.21 -0.90", "its_own_atoms'_wavenumbers_cm⁻¹": [292, 224, 167], "formation_energy_eV": {"r²SCAN": 0.69, "HSE06": 0.65, "DD-PBE0": 0.95, "HISS": 0.72, "HSE06, relaxed": 0.66}, "of_which_the_images'_correction_in_r²SCAN_eV": 0.05, "to_add_for_a_free_energy_eV": {"against": "1 bar of Cl₂ and 0.2 bar of O₂"}}, {"charge": "−1", "starting_structures": "37, of which 37 shared their charge with a band, or had no bond to hold it", "no_form": "r²SCAN found none here, and the hybrids weren't tried."}], "levels_from_the_conduction_edge_eV": "None was found: in r²SCAN no form kept further electrons at the defect, so there it's probably a shallow donor.", "formation_energy_of_this_site's_bare_vacancy,_before_any_settling_elsewhere,_by_charge_eV": {"+2": {"r²SCAN": 1.83, "HSE06": 2.01, "DD-PBE0": 2.62, "HISS": 3.1, "HSE06, relaxed": 2.07}, "0": {"r²SCAN": 3.93, "HSE06": 3.91, "DD-PBE0": 3.94, "HISS": 4.58, "HSE06, relaxed": 3.88}}, "energy_of_filling_it_from_½Cl₂,_with_electrons_at_the_conduction_edge_eV": {"from charge 0 to +1": {"r²SCAN": -3.24, "HSE06": -3.26, "DD-PBE0": -3.0, "HISS": -3.86, "HSE06, relaxed": -3.22}, "from charge +2 to +1": {"r²SCAN": -1.14, "HSE06": -1.36, "DD-PBE0": -1.68, "HISS": -2.39, "HSE06, relaxed": -1.41}}, "if_it_parts_into_that_vacancy_and_a_distant_ion": {"added_ions_compared_in_this_cell": 1, "formation_energy_of_the_lowest_at_−1_eV": {"r²SCAN": -0.8, "HSE06": -0.6, "DD-PBE0": -0.93, "HISS": -1.21, "HSE06, relaxed": -0.65}, "its_sum_with_the_neutral_vacancy's_eV": {"r²SCAN": 3.13, "HSE06": 3.31, "DD-PBE0": 3.01, "HISS": 3.37, "HSE06, relaxed": 3.23}, "level_(+1/−1)_with_that_sum,_from_the_conduction_edge_eV": {"r²SCAN": 1.22, "HSE06": 1.33, "DD-PBE0": 1.03, "HISS": 1.33, "HSE06, relaxed": 1.29}, "note": "The bare vacancy is shallow in r²SCAN, so the band may take its electrons."}, "notes": ["At charge +1, this is the form into which it settled while its hops were searched, 0.15 eV under the first search's lowest in r²SCAN. "], "note_on_the_runs": "A run of rough relaxations has up to four, with the time of all and the steps of the longest.", "run_times": ["rough r²SCAN relaxations of a search, in our DFT code, 32 runs (177 atoms): 231 to 2,225 s each on 4 vCPUs (AMD EPYC, Intel Xeon).", "relaxations with a learned potential, and not DFT (177 atoms): 8 s on one shared H100.", "r²SCAN relaxation and single point, in our DFT code, 4 runs (177 atoms): 215 to 529 s each on 8 vCPUs (AMD EPYC, AMD EPYC 9755, Intel Xeon 6975P-C).", "single points in HSE06, DD-PBE0, HISS, with the search for lower states, in our DFT code, 2 runs (177 atoms): 42 to 52 s each on one H100.", "HSE06 relaxation and single point, in our DFT code, 2 runs (177 atoms): 24 s each on one H100.", "r²SCAN force constants by finite differences, in our DFT code, 3 runs (177 atoms): 211 to 376 s each on 8 vCPUs (AMD EPYC, AMD EPYC 9755).", "the molecule Cl₂ in each method, with its modes, in our DFT code (2 atoms): 186 s on 8 vCPUs (Intel Xeon).", "the molecule O₂ in each method, in our DFT code (2 atoms): 82 s on one H200.", "rough r²SCAN relaxations of a search, in our DFT code (177 atoms): 35 s on 8 vCPUs (AMD EPYC).", "r²SCAN relaxation and single point, in our DFT code (177 atoms): 12 s on one H200.", "single points in HSE06, DD-PBE0, HISS, with the search for lower states, in our DFT code (177 atoms): 38 s on one H200.", "HSE06 relaxation and single point, in our DFT code (177 atoms): 21 s on one H200.", "single points in r²SCAN, HSE06, DD-PBE0, HISS, with the search for lower states, in our DFT code (177 atoms): 131 s on one H200.", "single points in HSE06, with the search for lower states, in our DFT code (177 atoms): 39 s on one H200."]}